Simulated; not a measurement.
{"property": "hyperfine couplings of a paramagnetic defect, as ESR and ENDOR would see them", "host": "bulk hexagonal BN", "formula": "BN", "defect": "B on a site of N next to Mg on a site of B", "symbol": "B_N–Mg_B", "charge": 0, "spin_S": "1/2", "method": "Every coupling is calculated by DFT, and not measured, in the plane-wave PAW program VASP 6.6.1 (a patched build), with the tensors as in Szász, Hornos, Marsman and Gali (Phys. Rev. B 88, 075202). Each is under its method's name: the screened hybrid HSE06; DD-PBE0, an unscreened hybrid with a share of 1/ε∞ = 0.262 of exact exchange (with ε∞ from r²SCAN in our DFT code); the meta-GGA r²SCAN; or the GGA PBEsol. With less exact exchange a trapped carrier tends to spread further. The cell has 168 sites, on the measured lattice (Wyckoff, Crystal Structures, volume 1, 1963), with the Γ point alone, a cutoff of 405 eV and the PAW files B, Mg_pv and N. The starting structure and the spin came from an earlier search over sites, shapes and spins, in r²SCAN and HSE06 in our DFT code. HSE06 relaxed it at that spin, aiming at forces under 0.05 eV/Å. Each method was then made self-consistent at that one structure and spin, from HSE06's orbitals. The contact term includes VASP's perturbative term for the core's polarisation at B and N, which VASP finds with a GGA's potential in every method. It leaves out the frozen core's polarisation at Mg. The calculation is scalar-relativistic, with no spin–orbit coupling, and so has no g shift and no orbital term. It has no vibrations either. Nuclear spins, moments and abundances are from EasySpin's table, after Stone (IAEA INDC(NDS)-0658 and 0650).", "lab_check": "For nuclei other than transition-metal guests' own, the method passed its check against 73 measured couplings of 45 centres: HSE06's median error in a coupling's size was 7%, with 65 within 30%. DD-PBE0's was 7%, r²SCAN's 10% and PBEsol's 19%. HSE06's median error in 16 measured quadrupole couplings' sizes was 8%, and 58 of 71 centres had the point group of their source's model. Signs weren't checked, and many of the measured values were read from abstracts or from others' tables. Another 8 measured centres have no finished calculation.", "known_error": "In tests in HSE06 on a few centres, the largest coupling of the atom with the most spin changed by up to 7% in a cell twice as large (5 centres, in SiC, AlN, Si₃N₄ and HfO₂), by up to 3% with a higher cutoff and finer grids (9 centres), and by under 1% when relaxed further (10). In the first two of those tests, weaker couplings changed by up to 11% and 6%. All of those were at the Γ point. For five more centres in smaller cells of InGaZnO₄, In₂O₃ and ZnO, three of them at a mean-value point, the higher cutoff and finer grids changed none by over 4%. In narrower gaps the spin reaches further, and the errors are larger: for Se⁺ in Si, in PBEsol, 512 sites on a mesh changed the nearest Si's coupling by about 20%, and a weaker one by over a factor of two. Each PAW file was tested on a few small radicals or free ions, against all-electron X2C in PySCF in the same functional, with the coupling's operator by our own code. Each isotope below has VASP's error in a for the worst test with s-like spin, and for the worst with pure p or d spin, whose a comes from polarisation alone, where there was such a test. Those errors are percentages of the all-electron HSE06 value, and a positive one lies on the side away from zero. With p or d spin, much of r²SCAN's and PBEsol's difference from HSE06 in a is this error in the core's treatment, so b and the atoms' spins compare the functionals more fairly. The field gradients weren't tested in that way. Quadrupole couplings of B, Zn, Ga, Ge and In may be somewhat off. Searching 61 defects again, with three times the random moves, found a lower state at 7 of their 183 stable charges (4%).", "definitions": "Couplings are for H = S·A·I, with the state's whole spin S, and include the sign of the isotope's magnetic moment. The isotropic part a is the contact term. The axial part b is half of the dipolar principal value of largest size, so an axial tensor has a + 2b along its axis and a − b across it. At g = 2, 28.0 MHz splits a line by 1 mT. Vzz is the electric field gradient's principal value of largest size, and η is |Vxx − Vyy|/|Vzz|. In the methods other than HSE06, b and Vzz are from the principal values whose axes lie nearest to HSE06's. An atom's spin is the net spin, in electrons, of all the space that is nearer to it than to any other atom, so a vacancy's is shared among its neighbours. The parts by angular momentum are those within its PAW sphere, which misses much of a diffuse orbital and can take in some of a neighbour's. Places are in Å from the defect's middle. They and the axes are in the Cartesian frame of the primitive cell below. A small v is a vacancy.", "structure_in_HSE06": {"in_words": "One Mg lies between the sites, with 3 N at 1.92 to 2.15 Å and 1 B at 2.28 Å. One B lies 0.62 Å from a 3-fold site of N, with 2 B at 1.60 to 1.61 Å. A 3-fold site of B is empty, 1.19 Å from the Mg and 1.56 Å from the B. Those two atoms are 2.28 Å apart. A host's atom between the sites, with an empty site beside it, has sometimes just swung aside, with its bonds whole.", "atoms_as_element_x_y_z_spin": ["Mg -0.38 -0.24 -1.00 0.07", "B 0.82 0.46 0.81 0.54", "N -0.37 -1.76 0.21 0.00", "B 2.11 -0.41 0.44 0.06", "B 0.66 2.01 0.39 0.06", "N -1.82 0.60 -0.03 0.00"]}, "spin_on_all_atoms_by_element": {"HSE06": {"B": 0.71, "Mg": 0.07, "N": 0.21}, "DD-PBE0": {"B": 0.71, "Mg": 0.07, "N": 0.21}, "r²SCAN": {"B": 0.69, "Mg": 0.07, "N": 0.23}, "PBEsol": {"B": 0.69, "Mg": 0.07, "N": 0.24}}, "isotopes": {"¹¹B": {"I": "3/2", "γ/2π_MHz/T": 13.663, "Q_barn": 0.04059, "natural_abundance_percent": 80.1, "tests_on_radicals": {"with s-like spin": {"all_electron_a_in_HSE06_MHz": 375, "VASP's_error_percent": {"HSE06": 1, "r²SCAN": 2, "PBEsol": 4}}, "with pure p spin": {"all_electron_a_in_HSE06_MHz": -22.0, "VASP's_error_percent": {"HSE06": 99, "r²SCAN": -81, "PBEsol": 5}}, "VASP's_error_in_b_in_HSE06_percent": 2}}, "²⁵Mg": {"I": "5/2", "γ/2π_MHz/T": -2.608, "Q_barn": 0.199, "natural_abundance_percent": 10.0, "tests_on_radicals": {"with s-like spin": {"all_electron_a_in_HSE06_MHz": -177, "VASP's_error_percent": {"HSE06": 0, "r²SCAN": -6, "PBEsol": 0}}, "VASP's_error_in_b_in_HSE06_percent": 1}}, "¹⁴N": {"I": "1", "γ/2π_MHz/T": 3.078, "Q_barn": 0.02044, "natural_abundance_percent": 99.632, "tests_on_radicals": {"with s-like spin": {"all_electron_a_in_HSE06_MHz": 127, "VASP's_error_percent": {"HSE06": 2, "r²SCAN": 13, "PBEsol": 5}}, "with pure p spin": {"all_electron_a_in_HSE06_MHz": 26.2, "VASP's_error_percent": {"HSE06": 6, "r²SCAN": 67, "PBEsol": 22}}, "VASP's_error_in_b_in_HSE06_percent": 3}}}, "about_the_shells": "No symmetry was imposed on the runs. The approximate point group has those of the crystal's operations that keep the nearby atoms within 0.07 Å (0.2 Å in a flexible network, if its bonds match), and the main spins and their couplings within 15%, in HSE06 or on a mesh if one was run. Spins and tensors are averaged over it, since the supercell and its k-point often have less symmetry than the defect. Where they split like nuclei by more than that, the group found is too low. A shell is the nuclei of one element that lie about as far from the defect's middle and whose principal values match within about 5% of the largest, by symmetry or by chance. Its values are their mean, and its place, neighbours and axis are those of one of them. Only the defect's own atoms, those with the most spin and the most strongly coupled are given, and none that lies nearly as close to the defect's image in the next cell. The values are for one frozen structure, whose spin can be gathered on fewer atoms than ESR finds. A real centre that hops or tunnels between like distortions shows their average, and one on another of the host's sites may differ.", "approximate_point_group": "C1", "shells": [{"nucleus": "¹¹B", "count": 1, "role": "the defect's own and the one with the most spin in HSE06", "place_Å": "0.82 0.46 0.81", "neighbours": "2 B at 1.60 to 1.61 Å", "spin_on_each_atom": {"HSE06": 0.544, "DD-PBE0": 0.546, "r²SCAN": 0.541, "PBEsol": 0.492}, "spin_in_its_sphere_in_HSE06": {"s": 0.04, "p": 0.25}, "isotropic_a_MHz": {"HSE06": 151, "DD-PBE0": 151, "r²SCAN": 184, "PBEsol": 143}, "core's_part_of_a_in_HSE06_MHz": -38.3, "axial_b_MHz": {"HSE06": 32.1, "DD-PBE0": 32.2, "r²SCAN": 32.7, "PBEsol": 28.2}, "principal_values_in_HSE06_MHz": [215, 119, 118], "axis_of_b_in_HSE06": "0.03 0.06 1.00", "quadrupole_coupling_eQVzz/h_MHz": {"HSE06": -5.83, "DD-PBE0": -5.84, "r²SCAN": -5.71, "PBEsol": -5.6}, "η_in_HSE06": 0.72}, {"nucleus": "²⁵Mg", "count": 1, "role": "the defect's own", "place_Å": "-0.38 -0.24 -1.00", "from_the_nearest_atom_with_the_most_spin_Å": 2.28, "neighbours": "3 N at 1.92 to 2.15 Å", "spin_on_each_atom": {"HSE06": 0.074, "DD-PBE0": 0.074, "r²SCAN": 0.072, "PBEsol": 0.07}, "spin_in_its_sphere_in_HSE06": {"s": 0.008, "p": 0.01, "d": 0.003}, "isotropic_a_MHz": {"HSE06": -18.4, "DD-PBE0": -18.4, "r²SCAN": -17.3, "PBEsol": -18.5}, "axial_b_MHz": {"HSE06": -1.85, "DD-PBE0": -1.85, "r²SCAN": -1.92, "PBEsol": -1.67}, "principal_values_in_HSE06_MHz": [-22.1, -16.6, -16.5], "axis_of_b_in_HSE06": "0.83 0.46 0.32", "quadrupole_coupling_eQVzz/h_MHz": {"HSE06": 19.9, "DD-PBE0": 19.8, "r²SCAN": 19.4, "PBEsol": 18.4}, "η_in_HSE06": 0.04}, {"nucleus": "¹¹B", "count": 2, "place_Å": "0.66 2.01 0.39", "from_the_nearest_atom_with_the_most_spin_Å": 1.61, "neighbours": "2 N at 1.42 to 1.47 Å and 1 B at 1.61 Å", "spin_on_each_atom": {"HSE06": 0.061, "DD-PBE0": 0.061, "r²SCAN": 0.055, "PBEsol": 0.065}, "spin_in_its_sphere_in_HSE06": {"s": -0.004, "p": 0.011}, "isotropic_a_MHz": {"HSE06": -22.5, "DD-PBE0": -22.7, "r²SCAN": -23.6, "PBEsol": -16.4}, "core's_part_of_a_in_HSE06_MHz": -2.14, "axial_b_MHz": {"HSE06": 3.41, "DD-PBE0": 3.4, "r²SCAN": 3.43, "PBEsol": 3.39}, "principal_values_in_HSE06_MHz": [-27.1, -24.7, -15.7], "axis_of_b_in_HSE06": "-0.05 0.33 0.94", "quadrupole_coupling_eQVzz/h_MHz": {"HSE06": 3.98, "DD-PBE0": 4.0, "r²SCAN": 4.02, "PBEsol": 3.71}, "η_in_HSE06": 0.31}, {"nucleus": "¹⁴N", "count": 1, "place_Å": "-0.44 -0.22 3.56", "from_the_nearest_atom_with_the_most_spin_Å": 3.09, "neighbours": "3 B at 1.45 Å", "spin_on_each_atom": {"HSE06": 0.021, "DD-PBE0": 0.021, "r²SCAN": 0.022, "PBEsol": 0.022}, "spin_in_its_sphere_in_HSE06": {"s": 0.001, "p": 0.013}, "isotropic_a_MHz": {"HSE06": 3.84, "DD-PBE0": 3.86, "r²SCAN": 4.68, "PBEsol": 3.49}, "core's_part_of_a_in_HSE06_MHz": -0.95, "axial_b_MHz": {"HSE06": 1.12, "DD-PBE0": 1.12, "r²SCAN": 1.23, "PBEsol": 1.14}, "principal_values_in_HSE06_MHz": [6.07, 2.76, 2.69], "axis_of_b_in_HSE06": "-0.30 -0.17 0.94", "quadrupole_coupling_eQVzz/h_MHz": {"HSE06": -0.06, "DD-PBE0": -0.08, "r²SCAN": -0.03, "PBEsol": 0.22}}, {"nucleus": "¹⁴N", "count": 2, "place_Å": "2.07 -0.22 3.62", "from_the_nearest_atom_with_the_most_spin_Å": 3.15, "neighbours": "3 B at 1.44 to 1.45 Å", "spin_on_each_atom": {"HSE06": 0.022, "DD-PBE0": 0.022, "r²SCAN": 0.023, "PBEsol": 0.022}, "spin_in_its_sphere_in_HSE06": {"s": 0.001, "p": 0.013}, "isotropic_a_MHz": {"HSE06": 3.55, "DD-PBE0": 3.57, "r²SCAN": 4.23, "PBEsol": 3.1}, "core's_part_of_a_in_HSE06_MHz": -1.02, "axial_b_MHz": {"HSE06": 1.18, "DD-PBE0": 1.19, "r²SCAN": 1.29, "PBEsol": 1.16}, "principal_values_in_HSE06_MHz": [5.92, 2.4, 2.33], "axis_of_b_in_HSE06": "0.27 -0.15 0.95", "quadrupole_coupling_eQVzz/h_MHz": {"HSE06": -0.12, "DD-PBE0": -0.13, "r²SCAN": -0.06, "PBEsol": 0.13}, "η_in_HSE06": 0.24}, {"nucleus": "¹⁴N", "count": 1, "place_Å": "-0.55 2.73 0.18", "from_the_nearest_atom_with_the_most_spin_Å": 2.72, "neighbours": "3 B at 1.42 to 1.47 Å", "spin_on_each_atom": {"HSE06": 0.031, "DD-PBE0": 0.031, "r²SCAN": 0.033, "PBEsol": 0.035}, "spin_in_its_sphere_in_HSE06": {"s": 0.001, "p": 0.022}, "isotropic_a_MHz": {"HSE06": 0.95, "DD-PBE0": 0.95, "r²SCAN": 2.01, "PBEsol": 0.23}, "core's_part_of_a_in_HSE06_MHz": -1.73, "axial_b_MHz": {"HSE06": 1.74, "DD-PBE0": 1.73, "r²SCAN": 1.82, "PBEsol": 1.87}, "principal_values_in_HSE06_MHz": [4.42, -1.03, -0.54], "axis_of_b_in_HSE06": "-0.18 0.12 0.98", "quadrupole_coupling_eQVzz/h_MHz": {"HSE06": 0.51, "DD-PBE0": 0.49, "r²SCAN": 0.58, "PBEsol": 0.7}, "η_in_HSE06": 0.55}, {"nucleus": "¹⁴N", "count": 1, "place_Å": "2.11 -1.81 0.25", "from_the_nearest_atom_with_the_most_spin_Å": 2.67, "neighbours": "3 B at 1.41 to 1.46 Å", "spin_on_each_atom": {"HSE06": 0.029, "DD-PBE0": 0.029, "r²SCAN": 0.031, "PBEsol": 0.032}, "spin_in_its_sphere_in_HSE06": {"s": 0.001, "p": 0.02}, "isotropic_a_MHz": {"HSE06": 0.89, "DD-PBE0": 0.9, "r²SCAN": 1.91, "PBEsol": 0.19}, "core's_part_of_a_in_HSE06_MHz": -1.61, "axial_b_MHz": {"HSE06": 1.63, "DD-PBE0": 1.62, "r²SCAN": 1.71, "PBEsol": 1.73}, "principal_values_in_HSE06_MHz": [4.14, -1.0, -0.47], "axis_of_b_in_HSE06": "0.09 -0.22 0.97", "quadrupole_coupling_eQVzz/h_MHz": {"HSE06": 0.53, "DD-PBE0": 0.52, "r²SCAN": 0.6, "PBEsol": 0.72}, "η_in_HSE06": 0.71}, {"nucleus": "¹⁴N", "count": 1, "place_Å": "1.99 2.63 0.29", "from_the_nearest_atom_with_the_most_spin_Å": 2.52, "neighbours": "3 B at 1.45 to 1.47 Å", "spin_on_each_atom": {"HSE06": 0.019, "DD-PBE0": 0.019, "r²SCAN": 0.02, "PBEsol": 0.02}, "spin_in_its_sphere_in_HSE06": {"p": 0.011}, "isotropic_a_MHz": {"HSE06": -0.01, "DD-PBE0": -0.02, "r²SCAN": 0.76, "PBEsol": -0.28}, "core's_part_of_a_in_HSE06_MHz": -0.93, "axial_b_MHz": {"HSE06": 1.11, "DD-PBE0": 1.11, "r²SCAN": 1.18, "PBEsol": 1.11}, "principal_values_in_HSE06_MHz": [2.21, -1.25, -0.99], "axis_of_b_in_HSE06": "0.02 0.09 1.00", "quadrupole_coupling_eQVzz/h_MHz": {"HSE06": 0.29, "DD-PBE0": 0.29, "r²SCAN": 0.27, "PBEsol": 0.26}, "η_in_HSE06": 0.9}], "agreement_between_methods": {"about": "Each is against HSE06. The overlap is 1 − Σ|s − s′|/Σ(|s| + |s′|) over all atoms, and is 1 where their spins are the same. The counts and the mean are over the shells above that have a principal value of 5 MHz or more in HSE06, and the mean is of the changes' sizes, in the principal value whose axis lies nearest to that of HSE06's largest. DD-PBE0 has nearly HSE06's share of exact exchange in this host, so their agreement is little test.", "DD-PBE0": {"overlap_of_the_atoms'_spins": 1.0, "shells_with_the_same_sign_of_a": "5 of 5", "same_strongest_shell": true, "mean_change_in_the_largest_principal_value_percent": 0}, "r²SCAN": {"overlap_of_the_atoms'_spins": 0.98, "shells_with_the_same_sign_of_a": "5 of 5", "same_strongest_shell": true, "mean_change_in_the_largest_principal_value_percent": 11}, "PBEsol": {"overlap_of_the_atoms'_spins": 0.94, "shells_with_the_same_sign_of_a": "5 of 5", "same_strongest_shell": true, "mean_change_in_the_largest_principal_value_percent": 9}}, "host_crystal": {"space_group": "P6_3/mmc", "primitive_cell_Å": ["2.5040 0.0000 0.0000", "-1.2520 2.1685 0.0000", "0.0000 0.0000 6.6610"], "supercell_matrix": [[-2, 3, -1], [-2, 3, 1], [5, 3, -1]], "nearest_image_Å": 12.8}, "run_times": ["a rough start in PBEsol or PBEsol+U, an HSE06 relaxation, and the couplings in HSE06 and then in the three other methods, in VASP (168 atoms): 2,149 s on 16 vCPUs (AMD EPYC)."]}